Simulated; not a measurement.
{"fragment": "CH3C(CH2)NC(CH2)NC(CH2)CH3", "formula": "C8H12N2", "face": "η₂-CuAl(001)", "about": "Part of a network of reactions for the thermal atomic layer deposition of CuAl on itself. The slab was cut from the crystal at rev-vdW-DF2's lattice (a = 12.064, b = 4.085, c = 6.914 Å), and is 11.3 Å thick, with its lowest 70% of atoms held and Al and Cu outermost. That cell is monoclinic, with β = 124.9°. In rev-vdW-DF2 it had the lowest surface energy of 43 endings of 6 low-index faces that aren't polar, each in its smallest cell, at chemical potentials midway between those of the film's equilibria with its two neighbouring solids. In rev-vdW-DF2's tests of this slab with Cl, CO and an adatom, a finer k-mesh than the energies' moved an energy of adsorption by up to 0.02 eV (1.6%), a wider cell (where the site was the same) by 0.01 eV (1.1%), and more held layers by 0.05 eV (3.6%), where the percentages are of those energies' mean size. The film is taken to be this form of the crystal, though it may grow in another, or be amorphous.", "method": "Plane-wave PAW DFT. rev-vdW-DF2 made the structures and vibrations, from starts that learned potentials proposed, and r²SCAN+rVV10, optB88-vdW and RPBE are single points on those structures. optB88-vdW is close kin to rev-vdW-DF2, so their agreement shows little, and RPBE has no dispersion, so it binds large fragments too weakly. A star marks what is adsorbed. Each fragment is alone in its cell on a clean face, where a film that grows is crowded and rough. Energies are electronic, with no zero-point energy unless they say so. The slab is Al72Cu66, with its lowest 96 atoms held, in a cell of 1.48 nm² by 30 Å, with a dipole correction. Its k-mesh is 2×2 shifted for structures and 3×3 shifted for energies, which are extrapolated from a Gaussian smearing of 0.2 eV. Each energy had a search for lower electronic states. rev-vdW-DF2's also tested for a magnet, and the other methods have spin only where it found one. Free molecules and solids were relaxed in rev-vdW-DF2 too, in cells and meshes of their own, and each method has one cutoff for them and the slab. Atoms count as bonded within 1.22 times the sum of their covalent radii plus 0.1 Å, and hollows of different stacking aren't told apart. Wavenumbers are with the slab held still, so by the reduced mass the stretch of a bond to one of its atoms is too low, by up to about half where that atom is much the lighter.", "search": "The learned potential PET-MAD relaxed 112 starts, which were made by docking it at random sites. It then tried 96 changes to the lowest. Another learned potential relaxed 144 more starts. DFT relaxed 4 of the proposed structures.", "known_errors": ["Against 9 binding energies of H, O and small molecules on Ru, Rh and Ir, derived from measurements, the mean absolute error was 0.33 eV (29% of the mean size) in rev-vdW-DF2, 0.49 (43%) in r²SCAN+rVV10, 0.33 (29%) in optB88-vdW and 0.29 (25%) in RPBE. In rev-vdW-DF2, all of them were too strong. RPBE's error is mostly that of NH₃ and two alkanes, which it binds too weakly or not at all. In rev-vdW-DF2, 7 differences between them of over 0.2 eV (0.61 on average) were 25% off, and 100% had the right sign. So rev-vdW-DF2 missed our pass mark (0.2 eV and 25%, with differences under 50% off and 85% right in sign). Trends between faces are barely tested. No measured case had a halogen, a precursor or a large ligand, or was on Mo or a compound.", "A random 75 early fragments were searched again, about three times as hard and from another seed. In rev-vdW-DF2 that found a state over 0.1 eV lower (3% of a mean formation energy) in 6 of them, by at most 0.8 eV. The larger ones among them had had about 50 to 65 starts on PET-MAD, where later ones have 112."], "first_starts_that_became_something_else_on_PET-MAD": {"cyclo[C(CH2)N(C(CH2)(CH3))CH2C(CH3)N]*": 2, "cyclo[C(CH2)(NC(CH2)(CH3))CH2C(CH3)N]*": 1, "cyclo[C(CH2)NC(CH3)CH2CH2C(CH3)N]*": 1}, "formation_energy_eV": {"reaction": "8 CH4(g) + 2 NH3(g) → CH3C(CH2)NC(CH2)NC(CH2)CH3* + 13 H2(g)", "rev-vdW-DF2": 6.88, "r²SCAN+rVV10": 7.98, "optB88-vdW": 6.54, "RPBE": 10.03, "range": "3.49 eV, 44% of their mean size (1.44 eV without RPBE)", "signs": "agree"}, "in_rev-vdW-DF2": {"bonded": "C to 1 Al (×2); N to 1 Al (×2)", "bonds_to_the_slab_Å": {"C1–Al(s)": [2.23], "N9–Al(s)": [2.03], "N14–Al(s)": [1.98], "C16–Al(s)": [2.1]}, "own_bonds_Å": {"C1–C4": 1.4, "C4–C5": 1.49, "C4–N9": 1.38, "N9–C10": 1.4, "C10–C11": 1.35, "C10–N14": 1.43, "N14–C15": 1.33, "C15–C16": 1.43, "C15–C19": 1.5}, "bader_charge_e": -1.81, "bader_charges_e": {"C1": -0.41, "C4": 0.41, "C5": 0.01, "N9": -1.34, "C10": 0.64, "C11": -0.05, "N14": -1.39, "C15": 0.53, "C16": -0.51, "C19": 0.01}, "work_function_eV": {"clean": 4.1, "with_it": 3.5}, "largest_move_of_a_slab_atom_Å": 0.55, "poses_and_their_eV_above_it_on_the_structures_mesh": [["C to 1 Al (×2); N to 1 Al (×2)", 0.0], ["N to 1 Al (×2); C to 1 Al", 0.08], ["C to 1 Al (×3); N to 1 Al", 0.15]], "structure_Å": "C1 0.00 0.00 2.35; H2 -0.25 1.02 2.66; H3 1.03 -0.30 2.53; C4 -1.02 -0.95 2.37; C5 -2.41 -0.53 2.71; H6 -3.18 -1.16 2.24; H7 -2.52 -0.64 3.80; H8 -2.61 0.53 2.46; N9 -0.84 -2.29 2.09; C10 0.30 -2.92 2.61; C11 1.03 -2.56 3.68; H12 1.85 -3.20 4.00; H13 0.83 -1.66 4.25; N14 0.63 -4.16 1.97; C15 0.11 -5.26 2.51; C16 0.44 -6.56 2.03; H17 0.07 -7.38 2.65; H18 1.50 -6.67 1.75; C19 -0.95 -5.18 3.58; H20 -0.49 -5.35 4.57; H21 -1.68 -5.98 3.41; H22 -1.47 -4.21 3.61; Al(s) 0.40 0.05 0.16; Al(s) -1.64 -2.86 0.31; Al(s) 1.64 -3.91 0.28; Al(s) -0.44 -6.75 0.12"}, "run_times": ["a search for a fragment's poses with the learned potential PET-MAD (160 atoms): 1,578 s on 16 vCPUs (AMD EPYC).", "relaxations with a learned potential, and not DFT (160 atoms): 34 s on one shared H100.", "rev-vdW-DF2 relaxation of a slab, 5 runs (138 to 160 atoms): 83 to 594 s each on 16 vCPUs (AMD EPYC, Intel Xeon).", "rev-vdW-DF2 single point on a slab, with a search for lower electronic states, 4 runs (138 to 160 atoms): 58 to 2,295 s each on 16 vCPUs (AMD EPYC, Intel Xeon).", "r²SCAN+rVV10 single point on a slab, with a search for lower electronic states, 2 runs (138 to 160 atoms): 311 to 949 s each on 16 vCPUs (AMD EPYC, Intel Xeon).", "optB88-vdW single point on a slab, with a search for lower electronic states, 2 runs (138 to 160 atoms): 133 to 238 s each on 16 vCPUs (AMD EPYC, Intel Xeon).", "RPBE single point on a slab, with a search for lower electronic states, 2 runs (138 to 160 atoms): 166 to 177 s each on 16 vCPUs (Intel Xeon).", "rev-vdW-DF2 force constants of an adsorbate by finite differences in the DFT code, 4 runs (160 atoms): 1,257 to 2,572 s each on 16 vCPUs (AMD EPYC, Intel Xeon)."]}